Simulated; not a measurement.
{"series": "A metal's adatom takes a ligand from the terrace and desorbs (the metal and its face: W on W(110); the atoms of that element that it already has: 4; its other ligands, which are O atoms: 0; the atoms of that element on the cell's terrace: 4)", "what_changes": "the element that it takes", "about": "These values are gathered from the members' own records, and the series may have further members that aren't given here. A pair of members is compared in the methods that have both. The methods disagree on it if two put it in opposite orders, each by more than any stated margin, and it's otherwise too close to tell if one is within that margin. Signs are counted likewise. A percentage is null where the mean size is within the margin. Agreement between methods doesn't show that they're right.", "quantities": [{"quantity": "the barrier to the ligand's uptake, from the lowest earlier minimum, in eV", "methods_and_checks": ["Plane-wave PAW DFT on slabs in the DFT code, with no zero-point terms. A learned potential proposed the structures, r²SCAN+rVV10 converged them, and any other method is a single point on those. This sort of step hasn't been checked against measurements. In a related check of 14 measured bonds of H, O, Cl and I atoms to metals, r²SCAN+rVV10 overbound by a mean 12% (28% in the four with a halogen), where RPBE erred by 5%. RPBE has no dispersion term, so can put a state that dispersion binds, as it does a large adsorbed molecule, far too high. The methods' agreement is therefore also counted without it. Each member's path starts from just one arrangement. So a difference of several tenths of an eV, or as much as a barrier itself, may only reflect the side from which the ligand comes, or a missed path."], "members": [{"member": "F", "note": "Its own record lists a doubt. The barrier counts from before a move of 1.1 Å to the path's start, whose own saddle wasn't located. Its path ends 0.17 eV above the lowest adsorbed product found. ", "r²SCAN+rVV10": 0.92, "rev-vdW-DF2": 0.82, "RPBE": 0.93}, {"member": "Cl", "note": "Its own record lists a doubt. It counts from a form of the surface 0.12 eV below the prepared one. The barrier counts from before a move of 1.1 Å to the path's start, whose own saddle wasn't located. Its path ends 0.17 eV above the lowest adsorbed product found. ", "r²SCAN+rVV10": 1.04, "rev-vdW-DF2": 1.0, "RPBE": 0.88}, {"member": "Br", "note": "Another ligand's bond also changes on the way, so the path isn't that of this uptake alone."}], "agreement": {"margin": 0.03, "all methods but RPBE": {"on_each_member's_sign": {"agree": 2, "disagree": 0}, "on_each_pair's_order": {"agree": 1, "disagree": 0}}, "all methods": {"on_each_member's_sign": {"agree": 2, "disagree": 0}, "on_each_pair's_order": {"agree": 0, "disagree": 1}}, "rev-vdW-DF2 against r²SCAN+rVV10": {"on_each_member's_sign": {"agree": 2, "disagree": 0}, "on_each_pair's_order": {"agree": 1, "disagree": 0}, "mean_difference": -0.07, "mean_absolute_difference_as_percent_of_the_mean_size": 7.1, "mean_absolute_difference_in_changes_between_members_as_percent_of_their_mean_size": 50.0}, "RPBE against r²SCAN+rVV10": {"on_each_member's_sign": {"agree": 2, "disagree": 0}, "on_each_pair's_order": {"agree": 0, "disagree": 1}, "mean_difference": -0.075, "mean_absolute_difference_as_percent_of_the_mean_size": 8.7, "mean_absolute_difference_in_changes_between_members_as_percent_of_their_mean_size": 141.7}}}, {"quantity": "the reaction energy of the ligand's uptake, to the lowest adsorbed product found, in eV", "methods_and_checks": ["Plane-wave PAW DFT on slabs in the DFT code, with no zero-point terms. A learned potential proposed the structures, r²SCAN+rVV10 converged them, and any other method is a single point on those. This sort of step hasn't been checked against measurements. In a related check of 14 measured bonds of H, O, Cl and I atoms to metals, r²SCAN+rVV10 overbound by a mean 12% (28% in the four with a halogen), where RPBE erred by 5%. RPBE has no dispersion term, so can put a state that dispersion binds, as it does a large adsorbed molecule, far too high. The methods' agreement is therefore also counted without it."], "members": [{"member": "F", "note": "Its own record lists a doubt.", "r²SCAN+rVV10": 0.6, "rev-vdW-DF2": 0.63, "RPBE": 0.62}, {"member": "Cl", "note": "Its own record lists a doubt. It counts from a form of the surface 0.12 eV below the prepared one.", "r²SCAN+rVV10": 0.81, "rev-vdW-DF2": 0.77, "RPBE": 0.72}, {"member": "Br", "note": "Its own record lists a doubt.", "r²SCAN+rVV10": 0.61, "rev-vdW-DF2": 0.58, "RPBE": 0.37}], "agreement": {"margin": 0.03, "all methods but RPBE": {"on_each_member's_sign": {"agree": 3, "disagree": 0}, "on_each_pair's_order": {"agree": 2, "disagree": 0, "too_close_to_tell": 1}}, "all methods": {"on_each_member's_sign": {"agree": 3, "disagree": 0}, "on_each_pair's_order": {"agree": 2, "disagree": 0, "too_close_to_tell": 1}}, "rev-vdW-DF2 against r²SCAN+rVV10": {"on_each_member's_sign": {"agree": 3, "disagree": 0}, "on_each_pair's_order": {"agree": 2, "disagree": 0, "too_close_to_tell": 1}, "mean_difference": -0.0133, "mean_absolute_difference_as_percent_of_the_mean_size": 5.0, "mean_absolute_difference_in_changes_between_members_as_percent_of_their_mean_size": 33.3}, "RPBE against r²SCAN+rVV10": {"on_each_member's_sign": {"agree": 3, "disagree": 0}, "on_each_pair's_order": {"agree": 2, "disagree": 0, "too_close_to_tell": 1}, "mean_difference": -0.103, "mean_absolute_difference_as_percent_of_the_mean_size": 17.3, "mean_absolute_difference_in_changes_between_members_as_percent_of_their_mean_size": 123.8}}}, {"quantity": "the desorption energy of the lowest adsorbed product found, in eV", "methods_and_checks": ["Plane-wave PAW DFT on slabs in the DFT code, with no zero-point terms. A learned potential proposed the structures, r²SCAN+rVV10 converged them, and any other method is a single point on those. This sort of step hasn't been checked against measurements. In a related check of 14 measured bonds of H, O, Cl and I atoms to metals, r²SCAN+rVV10 overbound by a mean 12% (28% in the four with a halogen), where RPBE erred by 5%. RPBE has no dispersion term, so can put a state that dispersion binds, as it does a large adsorbed molecule, far too high. The methods' agreement is therefore also counted without it."], "members": [{"member": "F", "note": "Its own record lists a doubt.", "r²SCAN+rVV10": 4.51, "rev-vdW-DF2": 3.91, "RPBE": 2.38}, {"member": "Cl", "note": "Its own record lists a doubt.", "r²SCAN+rVV10": 6.17, "rev-vdW-DF2": 5.69, "RPBE": 3.37}, {"member": "Br", "note": "Its own record lists a doubt.", "r²SCAN+rVV10": 6.63, "rev-vdW-DF2": 6.16, "RPBE": 3.64}], "agreement": {"margin": 0.03, "all methods but RPBE": {"on_each_member's_sign": {"agree": 3, "disagree": 0}, "on_each_pair's_order": {"agree": 3, "disagree": 0}}, "all methods": {"on_each_member's_sign": {"agree": 3, "disagree": 0}, "on_each_pair's_order": {"agree": 3, "disagree": 0}}, "rev-vdW-DF2 against r²SCAN+rVV10": {"on_each_member's_sign": {"agree": 3, "disagree": 0}, "on_each_pair's_order": {"agree": 3, "disagree": 0}, "mean_difference": -0.517, "mean_absolute_difference_as_percent_of_the_mean_size": 9.0, "mean_absolute_difference_in_changes_between_members_as_percent_of_their_mean_size": 6.1}, "RPBE against r²SCAN+rVV10": {"on_each_member's_sign": {"agree": 3, "disagree": 0}, "on_each_pair's_order": {"agree": 3, "disagree": 0}, "mean_difference": -2.64, "mean_absolute_difference_as_percent_of_the_mean_size": 45.8, "mean_absolute_difference_in_changes_between_members_as_percent_of_their_mean_size": 40.6}}}, {"quantity": "the reaction energy, to the product in the gas, in eV", "methods_and_checks": ["Plane-wave PAW DFT on slabs in the DFT code, with no zero-point terms. A learned potential proposed the structures, r²SCAN+rVV10 converged them, and any other method is a single point on those. This sort of step hasn't been checked against measurements. In a related check of 14 measured bonds of H, O, Cl and I atoms to metals, r²SCAN+rVV10 overbound by a mean 12% (28% in the four with a halogen), where RPBE erred by 5%. RPBE has no dispersion term, so can put a state that dispersion binds, as it does a large adsorbed molecule, far too high. The methods' agreement is therefore also counted without it."], "members": [{"member": "F", "note": "Its own record lists a doubt.", "r²SCAN+rVV10": 5.12, "rev-vdW-DF2": 4.54, "RPBE": 3.0}, {"member": "Cl", "note": "Its own record lists a doubt. It counts from a form of the surface 0.12 eV below the prepared one.", "r²SCAN+rVV10": 6.99, "rev-vdW-DF2": 6.45, "RPBE": 4.08}, {"member": "Br", "note": "Its own record lists a doubt.", "r²SCAN+rVV10": 7.24, "rev-vdW-DF2": 6.74, "RPBE": 4.01}], "agreement": {"margin": 0.03, "all methods but RPBE": {"on_each_member's_sign": {"agree": 3, "disagree": 0}, "on_each_pair's_order": {"agree": 3, "disagree": 0}}, "all methods": {"on_each_member's_sign": {"agree": 3, "disagree": 0}, "on_each_pair's_order": {"agree": 2, "disagree": 1}}, "rev-vdW-DF2 against r²SCAN+rVV10": {"on_each_member's_sign": {"agree": 3, "disagree": 0}, "on_each_pair's_order": {"agree": 3, "disagree": 0}, "mean_difference": -0.54, "mean_absolute_difference_as_percent_of_the_mean_size": 8.4, "mean_absolute_difference_in_changes_between_members_as_percent_of_their_mean_size": 3.8}, "RPBE against r²SCAN+rVV10": {"on_each_member's_sign": {"agree": 3, "disagree": 0}, "on_each_pair's_order": {"agree": 2, "disagree": 1}, "mean_difference": -2.75, "mean_absolute_difference_as_percent_of_the_mean_size": 42.7, "mean_absolute_difference_in_changes_between_members_as_percent_of_their_mean_size": 52.4}}}]}